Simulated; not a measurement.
{"reaction": "[RhCl₃(H₂O)₃] + Cl⁻ ⇌ [RhCl₄(H₂O)₂]⁻ + H₂O", "what": "Binding of Cl⁻, to give Rh(III) with 4 × chloride, at a net charge of −1", "ligand": {"name": "chloride", "as_a_neutral_molecule": "HCl", "SMILES_without_its_movable_protons,_and_with_its_donors_numbered": "[Cl-:1]"}, "about": "An equilibrium in water at 25 °C and infinite dilution, of the sort that decides what wet etches, cleans and polishes dissolve and keep in solution. A complex here has one central atom, and is given in its lowest form found, with whatever number of bound waters that has. Ions and ligands are crossed to fill series, so many of these species would really precipitate, polymerise or react further, or form too slowly to be seen, and none of that is considered.", "series": ["Binding of Cl⁻, to give M(III) with 4 × chloride, at a net charge of −1", "Binding of L, with a charge of −1, to give Rh(III) with 4 × L, at a net charge of −1", "Binding of Cl⁻, to give Rh(III) with n × chloride, at a net charge of +3 − n"], "method": {"solvent": "There are two models of the water, both inside a continuum. The fuller one gives each solute 12 explicit outer waters, beyond any that are bound to its centre. The other has no outer waters. The continuum has no hydrogen bonds, and hydrates small or highly charged ions too weakly, so without outer waters a reaction that neutralises charge is often too favourable by many powers of ten.", "structures": "The learned potential OrbMol-v2, with a cheap continuum and corrections from DFT, searched the number of bound waters, the donors, the protons' places, the shape and the conformation. The lowest forms were then relaxed in B3LYP-D4 by PySCF, in C-PCM water with SMD's radii, with def2-SVP on H to F, def2-TZVP on heavier atoms (less the main groups' f functions), and diffuse functions on N, chalcogens and halogens. They were ranked by their free energy in ωB97M-V, the main method, less 8 kJ/mol for each bound water, which is our estimate of its gain from outer waters. The lowest was given outer waters, as were any close second and any likely form with one or two more bound waters, which may last only among outer ones. The lowest of those was then taken, by that method and the potential's vibrations, or by DFT's own where those were in doubt. It's used in every method. The model with no outer waters uses the form from which that cluster was begun, which needn't be its own lowest. Except under its clusters, a species is described below as it is with no outer waters.", "outer_waters": "The learned potential searched about 250 arrangements of the outer waters on that form, and B3LYP-D4 relaxed the whole of the likeliest cluster in which the solute keeps its protons and ligands. Its vibrations are from one-sided differences of DFT's forces, less the potential's estimate of their anharmonic error. A solute X has the chemical potential of X(H₂O)₁₂, less that of (H₂O)₁₂ at a twelfth of the liquid's concentration. One minimum so stands for the liquid's many arrangements. Bound waters may come off as it relaxes, which leaves more than 12 outer ones, and those further ones are subtracted at water's own chemical potential. The solute's conformation isn't searched again among the waters, so it may keep an inner hydrogen bond that they would really open. A free ligand, or an ion with only water's ligands, usually has the mean of two or three independent searches. Any CCSD(T) value with outer waters is ωB97M-V's, plus what CCSD(T) changes in the reaction without them, in which each proton is for this counted as H₃O⁺ less H₂O. There is none if a species has another form among the waters.", "free_energies": "All methods share the terms for nuclear motion: a rigid rotor with B3LYP-D4's unscaled harmonic vibrations, from differences of its forces, with Grimme's free-rotor entropy for modes under about 100 cm⁻¹. Small imaginary wavenumbers, which waters' nearly free turns often give, count as real. The terms include the spin's multiplicity and the symmetry number, which for a complex and its clusters is that of its donors on the nearest ideal polyhedron, halved if it's chiral and its ligand isn't. A linear complex has the whole molecule's, if that is larger. Other forms, conformers and orbital degeneracy aren't counted. Solutes are at 1 mol/L, and water is the pure liquid.", "stand_ins": "So it searched again, with a closed-shell element standing in for the centre, for the forms and outer waters of [RhCl₄(H₂O)₂]⁻. DFT relaxed both results with the real element, and the second was taken if it was clearly lower or a new form.", "energies": "Final energies are single points by PySCF, in the def2-TZVPD basis with density fitting, in SMD's continuum of water at 25 °C, with SMD18's radii for Br and I and at least 2 Å for each metal. Elements past Kr have def2's scalar-relativistic core potentials, and there is no other relativity, no spin–orbit coupling and no counterpoise correction. The second continuum is C-PCM, with 1.2 times the van der Waals radii (1.32 Å for H, and at least 2.4 Å for metals) and no surface tensions. The values in a vacuum are on the same structures. There most ions with two or more negative charges don't bind their last electrons, which only the basis holds in. CCSD(T) is a composite estimate of its basis limit in a vacuum, with ωB97M-V's solvation energy added: Hartree–Fock in quadruple zeta, MP2's correlation extrapolated from triple and quadruple zeta (both by PySCF), and Psi4's DLPNO-CCSD(T) less its local MP2 in triple zeta, with its normal cut-offs, but for a tight one on pairs and looser ones on triples. The bases are jun-cc-pV(n+d)Z for H, B to F and Al to Cl, cc-pwCVnZ for the d block, and aug-cc-pwCVnZ less its highest diffuse shell for the heavier p block, with core potentials from Cu on. The d block's outer cores and the heavier p block's d shells are correlated, and other cores are frozen. On 14 small reactions of ours, the local approximation was 0.014 eV (0.6% of their mean size) from canonical CCSD(T) on average, and at most 0.04 eV (3%), and bound every complex a little too weakly.", "water": "With outer waters, a water molecule's chemical potential is the step from (H₂O)₁₂ to (H₂O)₁₃, by the means of about 16 searches of each. Without them, it's that of one molecule in the continuum, at 55.34 mol/L.", "properties": "Charges, spins and Wiberg's bond orders are of ωB97M-V's orbitals in SMD, in intrinsic atomic orbitals that are built on the free atoms' Hartree–Fock orbitals. The frontier levels are that calculation's too, where the lowest empty one is often a diffuse state, and the dipole is about the centre of mass.", "tests": "Of 464 species that were searched again with twice the starts, 13 came out over 14 kJ/mol lower with outer waters, which is 2.5 powers of ten in a constant, and 13 as much higher. The largest fall was 25 kJ/mol. Of 925 searches of outer waters on ions that had several, 1 ended over 25 kJ/mol above their middle one, or the lower of two. Such a stray is left out, but wouldn't be noticed in a complex with a ligand, which nearly always has only one. In 189 reactions with no outer waters, ωB97M-V/def2-QZVPPD was 2.9 kJ/mol from the main method on average (4.2% of their free energies' mean size). In 189 reactions with no outer waters, ωB97M-V by Psi4 was 0.9 kJ/mol from the main method on average (1.3% of their free energies' mean size).", "runs": "The runs below include those on rival forms, whose warnings needn't apply to the forms that are used."}, "results": [{"model": "with 12 outer waters", "equation": "[RhCl₃(H₂O)₃] + Cl⁻ ⇌ [RhCl₄(H₂O)₂]⁻ + H₂O", "known_error": "Against 553 binding constants that were measured, or follow from measured constants, ωB97M-V's values with 12 outer waters were 2.5 powers of ten off on average (50% of their mean size), with a mean error of +1.8. The other methods' average misses were: PBE0-D3(BJ) 3.3, r²SCAN-D4 2.9, CCSD(T) 2.5 (on 131). Between like-charged cases that differ only in the ion or the ligand, the 2741 changes were off by 67% of their measured mean size, and 92% of the 1754 of a power of ten or more had the right sign. Within one oxidation state, the 2708 changes were off by 67% of their measured mean size, and 92% of the 1736 of a power of ten or more had the right sign. The check of ωB97M-V, whose marks were 2 powers of ten, 50% and 85%, was missed. For the 270 with a ligand that we class, like this one, as binding by one donor, the mean error was +0.3, with a standard deviation of 1.9. For the 16 with this case's charges, the mean error was −0.1, with a standard deviation of 2.0. For the 39 with this ligand, the mean error was −1.0, with a standard deviation of 2.0. Too few have this ion to give an error for those.", "scatter": "Independent searches of one solute's outer waters scatter by about 6 kJ/mol, which here is a standard deviation of about 1.5 in the value.", "log₁₀ K of binding": {"ωB97M-V": -2.4, "PBE0-D3(BJ)": -2.6, "r²SCAN-D4": -3.4, "CCSD(T)": -0.5}, "agreement": "The 4 methods agree in sign, and span 2.9, or 121% of ωB97M-V's value. They share the structures and the model of the water, whose errors aren't in that spread."}, {"model": "with no outer waters", "equation": "[RhCl₃(H₂O)₃] + Cl⁻ ⇌ [RhCl₄(H₂O)₂]⁻ + H₂O", "known_error": "Against 553 binding constants that were measured, or follow from measured constants, ωB97M-V's values with no outer waters were 9.3 powers of ten off on average (185% of their mean size), with a mean error of +9.3. The other methods' average misses were: PBE0-D3(BJ) 10.0, r²SCAN-D4 10.1, LC-ωPBE-D3(BJ) 10.4, CCSD(T) 9.1 (on 188). Between like-charged cases that differ only in the ion or the ligand, the 2741 changes were off by 121% of their measured mean size, and 93% of the 1754 of a power of ten or more had the right sign. Within one oxidation state, the 2708 changes were off by 120% of their measured mean size, and 93% of the 1736 of a power of ten or more had the right sign. The check of ωB97M-V, whose marks were 2 powers of ten, 50% and 85%, was missed. For the 270 with a ligand that we class, like this one, as binding by one donor, the mean error was +6.9, with a standard deviation of 5.1. For the 16 with this case's charges, the mean error was +8.7, with a standard deviation of 4.2. For the 39 with this ligand, the mean error was +8.3, with a standard deviation of 4.2. Too few have this ion to give an error for those.", "log₁₀ K of binding": {"ωB97M-V": 7.7, "PBE0-D3(BJ)": 8.2, "r²SCAN-D4": 8.4, "LC-ωPBE-D3(BJ)": 7.7, "CCSD(T)": 9.5}, "agreement": "The 5 methods agree in sign, and span 1.8, or 23% of ωB97M-V's value. They share the structures and the model of the water, whose errors aren't in that spread.", "in_another_continuum": {"ωB97M-V in C-PCM": 6.9}}], "free_energy's_parts_kJ_per_mol": {"ωB97M-V energy in a vacuum": -120.7, "ωB97M-V SMD solvation": 87.9, "B3LYP-D4 nuclear motion, with spin and symmetry": -10.8, "total with no outer waters": -43.7, "ωB97M-V change to the model with outer waters": 57.3, "total with 12 outer waters": 13.6}, "species": [{"species": "[RhCl₃(H₂O)₃]", "spin": "singlet", "spins_tried": ["singlet"], "coordination_number": 6, "shape": "octahedral", "opposite_each_other": ["Cl and Cl", "Cl and H₂O", "H₂O and H₂O"], "bonds_to_the_centre": [{"donor": "Cl", "B3LYP-D4_lengths_Å": [2.322, 2.368, 2.369], "ωB97M-V_bond_orders": [0.59, 0.47, 0.47]}, {"donor": "H₂O", "B3LYP-D4_lengths_Å": [2.062, 2.063, 2.125], "ωB97M-V_bond_orders": [0.34, 0.34, 0.25]}], "ωB97M-V_charges_e": {"Rh": 1.12, "Cl, on average": -0.57, "H₂O, on average": 0.2}, "most_positive_proton": {"on": "O", "ωB97M-V_charge_e": 0.444, "B3LYP-D4_bond_length_Å": 0.975}, "ωB97M-V_levels_eV": {"highest filled": -9.672, "lowest empty": -0.545}, "ωB97M-V_dipole_D": 6.23, "ωB97M-V_SMD_solvation_energy_kJ_per_mol": -126.8, "CCSD_T1_diagnostic": 0.0194, "B3LYP-D4_zero_point_energy_kJ_per_mol": 212.0, "symmetry_number": 2, "searched": {"relaxations by the learned potential": 176, "constitutions ranked by DFT": 6, "forms that DFT began to relax": 9}, "its_clusters_with_outer_waters": [{"hydrogen_bonds_given_to_the_outer_waters": 6, "hydrogen_bonds_taken_from_them": 7, "ωB97M-V_charge_on_them_e": 0.31, "B3LYP-D4_bonds_to_the_centre_Å": {"Cl": [2.359, 2.387, 2.391], "H₂O": [2.057, 2.065, 2.08]}, "ωB97M-V_chemical_potential_less_that_with_no_outer_waters_kJ_per_mol": -31.6}]}, {"species": "Cl⁻", "spin": "singlet", "ωB97M-V_most_negative_donor's_charge_e": -1.0, "ωB97M-V_levels_eV": {"highest filled": -8.9, "lowest empty": 2.17}, "ωB97M-V_dipole_D": 0.0, "ωB97M-V_SMD_solvation_energy_kJ_per_mol": -269.7, "CCSD_T1_diagnostic": 0.0066, "B3LYP-D4_zero_point_energy_kJ_per_mol": 0.0, "symmetry_number": 1, "its_clusters_with_outer_waters": [{"hydrogen_bonds_given_to_the_outer_waters": 0, "hydrogen_bonds_taken_from_them": 4, "ωB97M-V_charge_on_them_e": -0.25, "ωB97M-V_chemical_potential_less_that_with_no_outer_waters_kJ_per_mol": -32.2}, {"hydrogen_bonds_given_to_the_outer_waters": 0, "hydrogen_bonds_taken_from_them": 4, "ωB97M-V_charge_on_them_e": -0.27, "ωB97M-V_chemical_potential_less_that_with_no_outer_waters_kJ_per_mol": -30.5}, {"hydrogen_bonds_given_to_the_outer_waters": 0, "hydrogen_bonds_taken_from_them": 4, "ωB97M-V_charge_on_them_e": -0.26, "ωB97M-V_chemical_potential_less_that_with_no_outer_waters_kJ_per_mol": -31.9}]}, {"species": "[RhCl₄(H₂O)₂]⁻", "spin": "singlet", "spins_tried": ["singlet"], "coordination_number": 6, "shape": "octahedral", "opposite_each_other": ["Cl and Cl", "Cl and H₂O", "Cl and H₂O"], "bonds_to_the_centre": [{"donor": "Cl", "B3LYP-D4_lengths_Å": [2.333, 2.334, 2.378, 2.385], "ωB97M-V_bond_orders": [0.58, 0.58, 0.47, 0.45]}, {"donor": "H₂O", "B3LYP-D4_lengths_Å": [2.136, 2.139], "ωB97M-V_bond_orders": [0.24, 0.24]}], "ωB97M-V_charges_e": {"Rh": 1.02, "Cl, on average": -0.59, "H₂O, on average": 0.16}, "most_positive_proton": {"on": "O", "ωB97M-V_charge_e": 0.435, "B3LYP-D4_bond_length_Å": 0.973}, "ωB97M-V_levels_eV": {"highest filled": -9.232, "lowest empty": -0.199}, "ωB97M-V_dipole_D": 12.4, "ωB97M-V_SMD_solvation_energy_kJ_per_mol": -277.8, "CCSD_T1_diagnostic": 0.0208, "B3LYP-D4_zero_point_energy_kJ_per_mol": 144.7, "symmetry_number": 2, "searched": {"relaxations by the learned potential": 352, "constitutions ranked by DFT": 11, "forms that DFT began to relax": 18}, "B3LYP-D4_harmonic_wavenumbers_cm⁻¹": "64i 70 119 129 131 138 145 162 173 183 187 274 300 318 322 360 365 608 628 700 717 1568 1577 3698 3704 3776 3783", "B3LYP-D4_atoms_Å": "Rh 0.000 0.000 0.000; Cl -1.765 0.438 1.464; Cl -0.374 2.004 -1.224; Cl 0.684 -1.939 1.209; Cl -1.351 -1.240 -1.442; O 1.307 1.119 1.270; O 1.681 -0.369 -1.265; H 1.838 1.747 0.748; H 1.950 0.521 1.692; H 1.432 -0.348 -2.205; H 2.000 -1.275 -1.100", "its_clusters_with_outer_waters": [{"hydrogen_bonds_given_to_the_outer_waters": 4, "hydrogen_bonds_taken_from_them": 7, "ωB97M-V_charge_on_them_e": 0.02, "B3LYP-D4_bonds_to_the_centre_Å": {"Cl": [2.353, 2.356, 2.391, 2.395], "H₂O": [2.083, 2.124]}, "ωB97M-V_chemical_potential_less_that_with_no_outer_waters_kJ_per_mol": -14.9}], "the_first_cluster's_B3LYP-D4_atoms_Å": "Rh 0.000 0.000 0.000; Cl -1.585 0.589 1.641; Cl 0.055 2.256 -0.788; Cl 0.002 -2.248 0.828; Cl -1.691 -0.544 -1.544; O 1.624 0.411 1.307; O 1.499 -0.451 -1.374; H 2.199 1.121 0.887; H 2.217 -0.396 1.300; H 1.473 0.139 -2.176; H 1.509 -1.371 -1.739; O -1.382 -1.398 -6.601; H -0.836 -1.957 -7.173; H -0.870 -1.325 -5.761; O 1.370 1.157 -3.532; H 2.298 1.485 -3.668; H 0.895 1.856 -3.048; O 1.793 -2.765 -2.763; H 1.235 -2.318 -3.440; H 1.209 -3.453 -2.360; O -0.278 3.263 2.915; H -0.740 2.574 2.396; H 0.435 2.752 3.355; O 1.613 1.423 3.906; H 1.626 1.004 3.015; H 2.521 1.728 4.048; O 0.016 -1.168 -4.224; H 0.525 -0.329 -4.172; H -0.591 -1.094 -3.457; O 4.130 -2.074 -1.400; H 4.847 -2.707 -1.555; H 3.378 -2.370 -1.964; O 3.123 -1.824 1.200; H 2.312 -2.366 1.156; H 3.518 -1.913 0.301; O 3.136 2.208 0.077; H 2.411 2.511 -0.500; H 3.713 1.647 -0.495; O 3.955 1.903 -3.753; H 4.388 1.524 -4.533; H 4.324 1.406 -2.982; O 0.029 -4.427 -1.495; H -0.065 -3.803 -0.743; H 0.403 -5.231 -1.103; O 4.759 0.600 -1.483; H 5.700 0.666 -1.260; H 4.551 -0.368 -1.477"}], "run_times": ["a search by a learned potential (OrbMol-v2, with a cheap continuum), with single points and forces by B3LYP-D4 in C-PCM water in PySCF, 2 runs (14 to 16 atoms): 173 to 222 s each on 8 vCPUs (AMD EPYC).", "relaxation of the likeliest forms by B3LYP-D4 in C-PCM water, in PySCF, 3 runs (11 to 16 atoms): 253 to 837 s each on 8 vCPUs (AMD EPYC).", "a search by a learned potential (OrbMol-v2, with a cheap continuum), with single points by B3LYP-D4 in C-PCM water in PySCF (3 atoms): 18 s on 8 vCPUs (AMD EPYC).", "relaxation of the likeliest forms by B3LYP-D4 in C-PCM water, in PySCF (3 atoms): 17 s on 4 vCPUs (AMD EPYC).", "vibrations by B3LYP-D4 in C-PCM water, in PySCF (3 atoms): 5 s on 4 vCPUs (AMD EPYC).", "def2-TZVPD single points in PySCF, in four functionals in SMD water, and in ωB97M-V also in C-PCM and a vacuum, 8 runs (1 to 13 atoms): 9 to 489 s each on 4 vCPUs (AMD EPYC, Intel Xeon).", "vibrations by B3LYP-D4 in C-PCM water, in PySCF, 2 runs (11 to 13 atoms): 140 to 200 s each on 16 vCPUs (AMD EPYC, Intel Xeon).", "a search of outer waters by a learned potential (OrbMol-v2, with a cheap continuum), 5 runs (37 to 49 atoms): 419 to 749 s each on 32 vCPUs (AMD EPYC).", "relaxation with outer waters by B3LYP-D4 in C-PCM water, in PySCF, 6 runs (37 to 49 atoms): 310 to 896 s each on 16 vCPUs (AMD EPYC, Intel Xeon).", "vibrations with outer waters by B3LYP-D4 in C-PCM water, in PySCF, 7 runs (37 to 49 atoms): 642 to 1,980 s each on 32 vCPUs (AMD EPYC).", "def2-TZVPD single points in PySCF, in three functionals in SMD water, 2 runs (47 to 49 atoms): 1,586 to 1,773 s each on 16 vCPUs (Intel Xeon).", "single point by B3LYP-D4 in C-PCM water, in PySCF (1 atoms): 11 s on 4 vCPUs (AMD EPYC).", "def2-TZVPD single points in PySCF, in three functionals in SMD water, 3 runs (37 atoms): 535 to 639 s each on 8 vCPUs (AMD EPYC, Intel Xeon).", "a search by a learned potential (OrbMol-v2, with a cheap continuum and a closed-shell stand-in for the centre), with single points and forces by B3LYP-D4 in C-PCM water in PySCF (11 atoms): 189 s on 8 vCPUs (AMD EPYC).", "a search of outer waters by a learned potential (OrbMol-v2, with a cheap continuum), with a closed-shell stand-in for the centre (47 atoms): 1,148 s on 32 vCPUs (AMD EPYC)."]}